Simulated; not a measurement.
{"subject": "Segregation of Cu in place of Ni to the coincidence interface of NiAl(110) with two sheets of graphene", "series": ["Guests in place of Ni at the coincidence interface of NiAl(110) with two sheets of graphene, in which the guest changes", "Cu in place of Ni at the interfaces of NiAl (CsCl type), in which the other material or the faces that meet changes"], "method": "Plane-wave PAW r²SCAN+rVV10, at a cutoff of 480 eV, with no spin–orbit coupling, zero-point energy or entropy. The periodic cell has 188 sites and one guest for every 1.04 nm² of the interface, 8.6 Å from its images. Its size is fixed, and its second interface, whose atoms are held, is 13.7 Å away across the NiAl. The learned potential PET-MAD proposed forms at the interface from 84 starts. r²SCAN+rVV10 relaxed 8 of those forms, mostly the likeliest to be lowest. The perfect crystal, in a cell of 128 sites, was searched likewise. Throughout, the perfect crystal included, the guest replaces one Ni atom. It may prefer another sort of site, which isn't compared here. A guest beside a vacancy wasn't tried, and a large one may lie lower there. Nor was it tried on the sites of the C or inside that, where it may lie lower. Relaxations ran to 0.015 eV/Å, looser than the program's default, on 5 k-points with a Gaussian smearing of 0.25 eV. Each energy is a single point on 29 k-points, at a smearing of 0.15 eV, with a search for lower electronic states, extrapolated to no smearing. In those the program solves a few k-points and interpolates to the rest, which isn't its default, and the search's trials take a coarser mesh. The other cells' meshes are about as dense. The other methods are such single points on r²SCAN+rVV10's lowest structures, scaled to their own volume of NiAl: rev-vdW-DF2 (390 eV, lengths × 1.0083) and RPBE+D4 (390 eV, lengths × 0.9979). Neighbours are an element's atoms up to 1.25 times as far as its nearest. A segregation energy is a form's energy less that of the guest's lowest form in the perfect crystal, so a negative one means that the interface binds it. Whether the guest would dissolve or precipitate isn't tested.", "known_errors": "In our tests on 6 cases at interfaces, twice the area moved the lowest segregation energy by 0.04 eV on average (8% of the mean size, and at most 0.11 eV), and the change in the work of separation by 0.07 eV on average (8% of the mean size, and at most 0.18 eV). Harder searches on other potentials found a form over 0.05 eV lower, in the bulk or at the interface, in none of 20 random cases, and on the faces in 4 of 20. None of those tests had a compound wire or SiO2. ", "lab_check": "Too few measurements could be compared to pass or fail our segregation energies at interfaces. Against the only one, a loosely measured enthalpy at Al's interface with Al₂O₃, r²SCAN bound the guest too weakly, by 57% of the measured size.", "clean_interface": {"method": "r²SCAN+rVV10", "surface_cells_of_wire_and_partner": [9, 20], "angle_between_their_shortest_lattice_vectors_deg": 30.0, "wire_strain_percent": 0, "partner_principal_strains_percent": [0.8, -1.2], "wire_thickness_A": 13.7, "partner_thickness_A": 7.0, "wire_atoms_in_a_full_layer": 18, "wire_atoms_added_at_the_interface": 0, "wires_outer_layers": [{"atoms": 18, "spacing_from_the_partners_first_layer_A": 3.64}], "pairs_across_the_interface": {"Al-C": {"shortest_A": 3.58}, "Ni-C": {"shortest_A": 3.73}}, "work_of_separation_J_m2": 0.39, "work_of_parting_one_layer_within_the_wire_J_m2": 4.08, "found_by": "learned potentials' searches over translations and the number of the wire's formula units, with the lowest forms relaxed in r²SCAN+rVV10. The orientation and termination were chosen, and the interface was kept sharp."}, "in_the_perfect_crystal": [{"form": "in place of Ni", "r²SCAN+rVV10": {"site_without_the_guest": {"neighbours": "8 Al at a mean 2.47 Å and 6 Ni at a mean 2.86 Å", "Voronoi_volume_A3": 11.7}, "guest_to_neighbours_A": {"Al": [2.5, 2.51, 2.51, 2.51, 2.51, 2.51, 2.51, 2.51], "Ni": [2.86, 2.86, 2.86, 2.86, 2.86, 2.86]}, "guest_Voronoi_volume_A3": 12.0, "largest_move_of_the_host_A": 0.03, "guest_Bader_charge_e": -1.48}}], "at_the_interface": [{"form": "in place of Ni, 1.9 Å from the plane", "such_places_per_nm2": 1.92, "r²SCAN+rVV10": {"site_without_the_guest": {"neighbours": "6 Al at a mean 2.45 Å and 4 Ni at a mean 2.83 Å", "Voronoi_volume_A3": 15.5}, "guest_to_neighbours_A": {"Al": [2.51, 2.51, 2.53, 2.53, 2.53, 2.53], "Ni": [2.83, 2.84, 2.9, 2.9]}, "guest_Voronoi_volume_A3": 16.4, "largest_move_of_the_host_A": 0.1, "guest_Bader_charge_e": -1.17, "segregation_energy_eV": -0.38}}, {"form": "in place of Ni, 1.9 Å from the plane", "such_places_per_nm2": 0.96, "r²SCAN+rVV10": {"site_without_the_guest": {"neighbours": "6 Al at a mean 2.45 Å and 4 Ni at a mean 2.83 Å", "Voronoi_volume_A3": 15.5}, "guest_to_neighbours_A": {"Al": [2.51, 2.51, 2.53, 2.53, 2.53, 2.53], "Ni": [2.84, 2.84, 2.9, 2.9]}, "guest_Voronoi_volume_A3": 16.4, "largest_move_of_the_host_A": 0.1, "guest_Bader_charge_e": -1.17, "segregation_energy_eV": -0.38}}, {"form": "in place of Ni, 1.9 Å from the plane (the roomiest site)", "such_places_per_nm2": 1.92, "r²SCAN+rVV10": {"site_without_the_guest": {"neighbours": "6 Al at a mean 2.45 Å and 4 Ni at a mean 2.83 Å", "Voronoi_volume_A3": 15.5}, "guest_to_neighbours_A": {"Al": [2.51, 2.51, 2.52, 2.53, 2.53, 2.53], "Ni": [2.83, 2.84, 2.9, 2.9]}, "guest_Voronoi_volume_A3": 16.4, "largest_move_of_the_host_A": 0.11, "guest_Bader_charge_e": -1.17, "segregation_energy_eV": -0.38}}, {"form": "in place of Ni, 1.9 Å from the plane", "such_places_per_nm2": 0.96, "r²SCAN+rVV10": {"site_without_the_guest": {"neighbours": "6 Al at a mean 2.45 Å and 4 Ni at a mean 2.83 Å", "Voronoi_volume_A3": 15.5}, "guest_to_neighbours_A": {"Al": [2.51, 2.51, 2.53, 2.53, 2.53, 2.53], "Ni": [2.84, 2.85, 2.9, 2.9]}, "guest_Voronoi_volume_A3": 16.4, "largest_move_of_the_host_A": 0.1, "guest_Bader_charge_e": -1.17, "segregation_energy_eV": -0.38}}, {"form": "in place of Ni, 1.9 Å from the plane", "such_places_per_nm2": 0.96, "r²SCAN+rVV10": {"site_without_the_guest": {"neighbours": "6 Al at a mean 2.45 Å and 4 Ni at a mean 2.83 Å", "Voronoi_volume_A3": 15.4}, "guest_to_neighbours_A": {"Al": [2.51, 2.51, 2.53, 2.53, 2.53, 2.53], "Ni": [2.84, 2.85, 2.9, 2.9]}, "guest_Voronoi_volume_A3": 16.4, "largest_move_of_the_host_A": 0.08, "guest_Bader_charge_e": -1.18, "segregation_energy_eV": -0.38}}, {"form": "in place of Ni, 1.9 Å from the plane", "such_places_per_nm2": 1.92, "r²SCAN+rVV10": {"site_without_the_guest": {"neighbours": "6 Al at a mean 2.45 Å and 4 Ni at a mean 2.83 Å", "Voronoi_volume_A3": 15.5}, "guest_to_neighbours_A": {"Al": [2.51, 2.51, 2.52, 2.53, 2.53, 2.53], "Ni": [2.84, 2.84, 2.9, 2.9]}, "guest_Voronoi_volume_A3": 16.4, "largest_move_of_the_host_A": 0.06, "guest_Bader_charge_e": -1.18, "segregation_energy_eV": -0.38}}, {"form": "in place of Ni, 3.9 Å from the plane (the tightest site)", "such_places_per_nm2": 1.92, "r²SCAN+rVV10": {"site_without_the_guest": {"neighbours": "8 Al at a mean 2.50 Å and 6 Ni at a mean 2.83 Å", "Voronoi_volume_A3": 11.8}, "guest_to_neighbours_A": {"Al": [2.51, 2.51, 2.51, 2.51, 2.52, 2.52, 2.58, 2.58], "Ni": [2.77, 2.77, 2.86, 2.86, 2.88, 2.88]}, "guest_Voronoi_volume_A3": 12.1, "largest_move_of_the_host_A": 0.09, "guest_Bader_charge_e": -1.28, "segregation_energy_eV": -0.07}}], "lowest_form": {"segregation_energy_eV": {"r²SCAN+rVV10": -0.38, "rev-vdW-DF2": -0.38, "RPBE+D4": -0.31}, "agreement": "The methods agree on the sign. In r²SCAN+rVV10, rev-vdW-DF2 and RPBE+D4 the interface binds the guest. They span 0.07 eV, or 18% of the largest."}, "cohesion": {"method": "The cell is parted between its two materials by 13 Å of vacuum, with a dipole correction, and relaxed. The change in the work of separation is the guest's energy on the faces less that in its lowest form at the interface (Rice and Wang's measure), so a positive one strengthens it and a negative one embrittles it. This is ideal brittle parting, with no plasticity, and it matters only as far as the guest gathers there. r²SCAN+rVV10 relaxed 2 of the potential's forms on the faces. The two materials stay joined at the cell's second interface.", "lab_check": "This sort missed its lab check, of the sign of a guest's effect on adhesion. With the guest in the lowest form that counted on either face, r²SCAN (in some cases r²SCAN+rVV10) had the right sign in 12 of 13 cases where it lowers a measured adhesion, and in 6 of 11 where it raises one (3 of 11 before we found values on oxides' faces unsound, and stopped counting them). With the guest kept on the wire's face those were 9 of 13 and 9 of 11. Most of the measurements are loose, and a bare face can be far more reactive than a real one.", "with_the_guest_on_the_face_of_the_wire": {"form": "in place of Ni, in the outermost plane of the face of NiAl", "r²SCAN+rVV10": {"site_without_the_guest": {"neighbours": "6 Al at a mean 2.45 Å and 4 Ni at a mean 2.83 Å"}, "guest_to_neighbours_A": {"Al": [2.5, 2.5, 2.53, 2.53, 2.53, 2.53], "Ni": [2.84, 2.84, 2.89, 2.89]}, "largest_move_of_the_host_A": 0.15, "guest_Bader_charge_e": -1.19, "change_in_work_function_eV": -0.01, "segregation_energy_eV": -0.38}, "change_in_work_of_separation_eV_per_guest": {"r²SCAN+rVV10": 0.0, "rev-vdW-DF2": 0.0, "RPBE+D4": 0.02}, "at_this_coverage": {"r²SCAN+rVV10": {"J_m2": 0.0, "percent_of_the_clean_work": 0.0}}, "agreement": "In r²SCAN+rVV10, rev-vdW-DF2 and RPBE+D4 the value is within 0.05 eV of zero."}, "with_the_guest_on_the_face_of_the_other_material": "No form there counted, so there's no value, though that parting may be the easier one."}, "structure": {"about": "The lowest form at the interface, relaxed in r²SCAN+rVV10, in Å, from the guest outwards. The interface is normal to z.", "cell": [[8.573, 0.0, 0.0], [0.0, 12.123, 0.0], [-4.121, 0.0, 20.717]], "atoms": "Cu 0.00 0.00 0.00; Al 1.43 0.00 -2.06; Al -1.43 0.00 -2.06; Al 1.45 2.06 0.03; Al 1.45 -2.07 0.02; Al -1.46 2.06 0.02; Al -1.46 -2.06 0.03; Ni 2.83 0.00 -0.14; Ni -2.84 0.00 -0.14; Ni 0.00 2.02 -2.08; Ni 0.00 -2.02 -2.08; C 0.67 -0.37 3.59; C -0.05 0.85 3.59; C -0.05 -1.58 3.59; C -1.47 0.85 3.59; Ni 0.00 4.04 -0.16; Ni -0.01 -4.04 -0.15; Ni 0.00 0.00 -4.06; Ni 2.85 2.01 -2.08; Ni 2.85 -2.02 -2.08; Ni -2.86 2.01 -2.08; Ni -2.86 -2.02 -2.08; C 2.09 -0.37 3.59; C -1.47 -1.58 3.59; C 0.67 2.06 3.59; C -2.19 -0.37 3.59; C 0.67 -2.79 3.59; C 2.09 2.06 3.59; C 2.81 0.85 3.59; C -2.19 2.06 3.59; Al -4.29 2.02 0.03; Al -4.29 -2.02 0.03; Al 4.28 0.00 -2.05; Al 1.43 4.04 -2.07; Al 1.43 -4.04 -2.07; Al -1.43 4.04 -2.07; Al -1.43 -4.04 -2.07; Al 1.43 2.02 -4.10; Al 1.43 -2.02 -4.10; Al -1.43 2.02 -4.10; Al -1.43 -2.02 -4.10; C 2.81 -1.58 3.59; C -0.05 3.27 3.59; Ni 2.87 4.05 -0.16; Ni 2.87 -4.06 -0.16; Ni -2.87 4.06 -0.16; Ni -2.87 -4.06 -0.16; Ni 2.86 0.00 -4.08; Ni -2.86 0.00 -4.08; C 2.09 -2.79 3.59; C -2.19 -2.79 3.59; C -1.47 3.27 3.59; C -3.62 -0.37 3.59; C -0.05 -4.00 3.58; C -3.62 2.06 3.59; C -1.47 -4.00 3.59; C 2.81 3.27 3.59; C -4.34 0.85 3.59; Ni 0.00 4.05 -4.09; Ni 0.00 -4.05 -4.09; C 0.67 4.48 3.59; C -3.62 -2.79 3.59; C -4.34 -1.58 3.59; C 2.81 -4.00 3.58; C 2.09 4.48 3.59; C -2.19 4.48 3.59; Al 1.42 -6.06 0.02; Al -1.43 6.06 0.03; Al 4.28 4.04 -2.08; Al 4.28 -4.04 -2.08; Al 4.28 2.02 -4.10; Al 4.28 -2.02 -4.10; Al 1.42 0.00 -6.10; Al -1.43 0.00 -6.10; C 0.67 -5.22 3.58; Ni 0.00 6.06 -2.09; Ni 2.85 4.04 -4.09; Ni 2.85 -4.04 -4.09; Ni -2.86 4.04 -4.08; Ni -2.86 -4.04 -4.09; Ni 0.00 2.02 -6.13; Ni 0.00 -2.02 -6.13; C -4.34 3.27 3.59; C 2.09 -5.22 3.58; C -2.19 -5.22 3.59; C -0.05 5.70 3.58; C -3.62 4.48 3.59; C -1.47 5.70 3.58; C -4.34 -4.00 3.59; C 0.65 -0.41 6.93; C -0.77 -0.41 6.93; Ni 2.86 6.06 -2.09; Ni -2.86 6.06 -2.09; Ni 2.85 2.02 -6.13; Ni 2.85 -2.02 -6.13; Ni -2.86 2.02 -6.13; Ni -2.86 -2.02 -6.13; C 1.37 0.81 6.93; C -1.49 0.81 6.93; C 1.37 -1.62 6.93; C 0.65 2.02 6.93; C -0.77 2.02 6.93; C -1.49 -1.62 6.93; C -3.62 -5.22 3.59; C 2.81 5.70 3.59; Al -4.29 6.06 0.03; Al 1.43 6.06 -4.10; Al -1.43 6.06 -4.10; Al 4.28 0.00 -6.11; Al 1.43 4.04 -6.11; Al -1.43 4.04 -6.11; Al 1.43 -4.04 -6.11; Al -1.43 -4.04 -6.11; C 0.65 -2.83 6.92; C 2.80 0.81 6.93; C -0.77 -2.83 6.93; C -2.92 0.81 6.93; C 2.80 -1.62 6.92; C -2.92 -1.62 6.92; C 1.37 3.23 6.93; C -1.49 3.23 6.93; C -3.63 -0.41 6.93; C -4.34 5.70 3.58; C -3.63 2.02 6.93; Ni 0.00 0.00 -8.12; C 1.37 -4.04 6.92; C 2.80 3.23 6.93; C -1.49 -4.04 6.92; C -2.92 3.23 6.93; C 0.65 4.44 6.93; C -0.77 4.44 6.93; C -3.63 -2.83 6.92; Al 4.28 6.06 -4.10; Al 4.28 4.04 -6.11; Al 4.28 -4.04 -6.11; C 2.80 -4.04 6.92; Al 1.43 2.02 -8.14; Al 1.43 -2.02 -8.14; Al -1.43 2.02 -8.14; Al -1.43 -2.02 -8.14; C -2.92 -4.04 6.93; C -5.06 -0.41 6.93; Ni 2.85 0.00 -8.12; Ni 0.00 6.06 -6.13; C 0.65 -5.26 6.92; C -0.77 -5.26 6.93; C -5.06 2.02 6.93; C -3.63 4.44 6.93; C -5.06 -2.83 6.92; C 1.37 5.66 6.93; C -1.49 5.66 6.93; Ni 0.00 4.04 -8.12; Ni 0.00 -4.04 -8.12; Ni 2.86 6.06 -6.13; Ni -2.86 6.06 -6.13; C 2.80 5.66 6.92; C -2.92 5.66 6.92; Al 4.28 2.02 -8.14; C -3.63 -5.26 6.92; Al 4.28 -2.02 -8.14; Ni 2.86 4.04 -8.12; Ni 2.85 -4.04 -8.12; C -5.06 4.44 6.93; Ni 5.71 0.00 -8.12; C -5.06 -5.26 6.92; Al 1.43 6.06 -8.15; Al -1.43 6.06 -8.15; Ni 0.00 2.02 -10.06; Ni 0.00 -2.02 -10.06; Al 1.43 0.00 -10.23; Al -1.43 0.00 -10.24; Ni 2.86 2.02 -10.06; Ni 2.85 -2.02 -10.06; Ni 5.71 4.04 -8.12; Ni 5.71 -4.04 -8.12; Al 4.28 6.06 -8.15; Al 1.43 4.04 -10.23; Al 4.28 0.00 -10.24; Al -1.43 4.04 -10.24; Al 1.43 -4.04 -10.24; Al -1.43 -4.04 -10.24; Ni 5.71 2.02 -10.06; Ni 0.00 -6.06 -10.06; Ni 5.71 -2.02 -10.06; Al 4.28 -4.04 -10.23; Al 4.28 4.04 -10.24; Ni 2.85 6.06 -10.06; Ni 5.71 6.06 -10.06"}, "run_times": ["r²SCAN+rVV10 stresses of the perfect crystal, for its lattice, in the DFT code (2 atoms): 11 s on 16 vCPUs (AMD EPYC).", "relaxations with the learned potential PET-MAD, which propose the guest's sites, 3 runs (128 to 188 atoms): 51 to 483 s each on 16 vCPUs (AMD EPYC, Intel Xeon).", "r²SCAN+rVV10 relaxation, 17 runs (128 to 188 atoms): 196 to 4,088 s each on 8 vCPUs (AMD EPYC, AMD EPYC 9755, Intel Xeon).", "r²SCAN+rVV10 single point, with a search for lower electronic states, in the DFT code, 10 runs (128 to 188 atoms): 189 to 2,082 s each on 16 vCPUs (AMD EPYC, Intel Xeon).", "rev-vdW-DF2 stresses of the perfect crystal, for its lattice, in the DFT code (2 atoms): 11 s on 16 vCPUs (AMD EPYC).", "rev-vdW-DF2 single point, with a search for lower electronic states, in the DFT code, 2 runs (128 atoms): 89 to 108 s each on 16 vCPUs (AMD EPYC, Intel Xeon).", "RPBE+D4 stresses of the perfect crystal, for its lattice, in the DFT code (2 atoms): 8 s on 16 vCPUs (AMD EPYC).", "RPBE+D4 single point, with a search for lower electronic states, in the DFT code, 2 runs (128 atoms): 98 to 101 s each on 16 vCPUs (AMD EPYC, AMD EPYC 9755).", "rev-vdW-DF2 single point, with a search for lower electronic states, in the DFT code, 2 runs (188 atoms): 22 to 32 s each on one H100.", "rev-vdW-DF2 single point, with a search for lower electronic states, in the DFT code, 2 runs (188 atoms): 20 to 24 s each on one H200.", "RPBE+D4 single point, with a search for lower electronic states, in the DFT code, 2 runs (188 atoms): 21 to 27 s each on one H100.", "RPBE+D4 single point, with a search for lower electronic states, in the DFT code, 2 runs (188 atoms): 18 to 23 s each on one H200.", "r²SCAN+rVV10 single point, with a search for lower electronic states, in the DFT code (188 atoms): 57 s on one H200.", "r²SCAN+rVV10 single point, with a search for lower electronic states, in the DFT code (188 atoms): 62 s on one H100."]}